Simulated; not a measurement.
{"material": "amorphous SiO₂/largely crystalline HfO₂ with an oxide layer of 50% Ca and 50% Mg, at 10.9×10¹⁴ cations/cm²", "family": "thinner and thicker dipole layers between amorphous silica and largely crystalline hafnia", "design": {"dopant": "Ca", "codopant": "Mg", "share": 50, "cations": 12}, "added_cations_1e14_per_cm2": {"Ca": 5.44, "Mg": 5.44}, "method": "Learned potentials made this structure. NEP89 quenched the two films, and PET-MAD relaxed them, and then, with every mass set to 25 u, melted the middle of the stack at 5000 K, held it at 3200 K for 4.5 ps, cooled it to 1400 K in 9 ps and then to 100 K, and relaxed it. r²SCAN at 500 eV (PAW, Γ point, dipole correction) then relaxed it for up to 12 steps, towards 0.12 eV/Å. Atoms tagged 0 stayed where the potentials put them, and those tagged 2 moved as one body. The undoped stacks' and crystalline oxides' values were calculated beforehand in the DFT code, with the same PAW files. A threshold shift is the vacuum step of a blank, which is the same stack with a layer of HfO₂, less this stack's. The blank's layer has as many cations as this one. What HSE06 adds to the blank is taken from a blank with eight. No cell was tested for whether bonds still join the silica to the hafnia.", "check_against_measurements": "At this dose the method failed its check. With La, Al and Y, mean shifts from the blank were 0.37 V off, where predicting no shift gives 0.29, though the three came out in the measured order. From the stack with no layer, which wasn't the check's zero, they were 0.20 V off. The measured values were interpolated or scaled from other doses, and the other elements and quantities are unchecked at this one. No measured shift was compared for Ca. Measured with Mg alone, in other stacks: −0.2 V (Ritzenthaler et al., ICICDT 2015) and −0.5 V (Sato et al., VLSI Symposium 2008), both at unknown doses.", "limits": "There is no silicon channel, gate metal or fixed charge, and the layer was put at the interface by hand. The potentials have no explicit long-range electrostatics. PET-MAD's energies favour large dipoles more than r²SCAN's do, so it probably exaggerates differences between layers. The slab's free faces can set its gap. The melt's height is fixed by an assumed volume for each oxide, which the added thickness mostly repeats.", "note": "This is one small glass. Its step scatters from glass to glass by 0.6 to 1.2 V, depending on the layer, so only the mean of many is a prediction. A state's shares are as the DFT code divides it among the atoms, and another division would give other shares.", "zero_of_the_shifts": "The blank only adds HfO₂ to HfO₂, which should shift nothing, yet its vacuum step lies 0.41 ± 0.05 V from that of the stack with no layer, for an unknown cause. So the zero of these shifts is unsure by about that much, and those from the blank were mostly more negative than the measured ones.", "threshold_shift_of_all_cells_V": {"mean": -1.0, "standard_error": 0.08, "cells": 127, "mean_from_the_stack_with_no_layer": -0.579}, "r2SCAN": {"vacuum_step_hafnia_less_silica_eV": -1.727, "slab_gap_eV": 3.372, "highest_filled_state_shares": {"O": 0.93, "Si": 0.0, "Hf": 0.0, "Ca": 0.03, "Mg": 0.03}, "lowest_empty_state_shares": {"O": 0.39, "Si": 0.0, "Hf": 0.61, "Ca": 0.0, "Mg": 0.0}, "threshold_shift_V": -1.065, "largest_force_left_eV_per_angstrom": 0.536, "dopants": {"Ca": {"effective_coordination_number": 4.77, "oxygen_bond_angstrom": 2.342, "share_of_its_oxygens_on_Si": 0.79, "share_of_its_oxygens_on_Hf": 0.33}, "Mg": {"effective_coordination_number": 4.3, "oxygen_bond_angstrom": 2.023, "share_of_its_oxygens_on_Si": 0.59, "share_of_its_oxygens_on_Hf": 0.5}}, "Si_O_Si_bridges": 38, "oxygens_on_one_Si": 20, "O_O_bonds": 0}, "structure_from_the_learned_potentials": {"cell_angstrom": [10.5, 10.5, 29.0], "elements": "O O O O O O Si O O O O Si O Si O O O O O O Si Si O O O Si O O Si Si O O Si O O O Si Si O O O Si O Si O Si O O O O O Si Si Si O O Si Si O Si O Si O Si O O O Si O O O Si O Hf Hf O O Hf O Hf Hf O O Hf O O Hf O O O O O Hf Hf Hf O O O O O O Hf O Hf O O O Hf O Hf O Hf Hf Hf O O Hf O O O O O O Hf O O O O O O O O Hf O O O Hf Hf O O Hf Hf O O O O Ca Ca O O Mg O Mg Mg O Ca Ca Ca O Mg O Ca Mg O O O Mg O", "tags": "011100101001001010101011100101000010110010110100011001110010010011011101122211221122222221111111222122221222111221111121211112221121122121222111111111111111111111111111", "positions_angstrom": [[5.513, 0.102, 5.471], [8.51, 1.358, 11.277], [9.626, 7.054, 12.402], [6.107, 7.301, 10.409], [1.048, 9.253, 6.235], [4.401, 6.578, 8.359], [4.272, 3.599, 9.551], [0.268, 1.223, 5.43], [5.69, 3.279, 12.683], [9.171, 1.807, 7.416], [7.974, 6.078, 5.302], [4.886, 1.995, 12.102], [6.774, 4.021, 6.28], [9.333, 6.546, 8.044], [7.774, 0.123, 14.47], [2.059, 8.61, 8.548], [9.565, 0.229, 9.252], [5.366, 3.629, 8.362], [9.385, 6.765, 9.661], [2.837, 3.448, 8.922], [4.977, 7.732, 9.336], [8.251, 4.642, 6.08], [3.358, 8.366, 14.001], [7.091, 5.622, 12.091], [4.919, 2.206, 10.426], [6.03, 10.327, 8.485], [4.247, 4.987, 6.317], [6.838, 0.002, 9.897], [10.263, 1.562, 8.569], [2.224, 8.791, 10.138], [8.074, 7.434, 7.489], [4.642, 2.486, 6.063], [9.298, 1.867, 5.796], [9.106, 3.44, 5.358], [3.558, 4.417, 14.185], [2.879, 0.58, 5.97], [6.183, 0.171, 14.17], [2.4, 9.154, 15.086], [4.71, 0.629, 7.944], [7.489, 8.835, 5.375], [2.448, 2.635, 16.137], [4.408, 0.924, 6.354], [0.962, 7.971, 10.788], [3.277, 3.991, 15.652], [7.22, 0.104, 7.432], [5.018, 7.89, 14.074], [5.75, 8.758, 8.248], [9.016, 5.047, 7.47], [2.831, 7.26, 6.414], [3.316, 2.107, 12.39], [2.19, 10.25, 10.753], [1.318, 0.357, 6.35], [1.547, 7.996, 7.141], [9.785, 2.425, 11.419], [9.109, 3.803, 11.844], [0.524, 1.824, 12.19], [7.268, 7.373, 6.056], [4.265, 6.544, 6.737], [6.446, 8.097, 13.043], [5.257, 3.793, 6.749], [1.049, 0.831, 7.887], [6.134, 6.883, 11.978], [5.643, 7.14, 6.095], [7.098, 10.354, 5.82], [4.591, 4.762, 10.596], [3.77, 8.249, 10.304], [0.276, 7.023, 7.424], [8.423, 10.493, 10.361], [4.716, 6.571, 12.797], [10.423, 2.609, 9.783], [8.124, 0.929, 5.158], [9.86, 7.693, 10.958], [4.084, 5.093, 18.333], [0.408, 1.92, 23.411], [0.409, 7.175, 23.41], [5.661, 3.073, 23.833], [9.094, 2.22, 16.75], [5.529, 3.551, 18.562], [9.162, 8.324, 23.834], [9.16, 9.76, 22.306], [0.186, 0.784, 19.687], [9.119, 10.032, 20.133], [2.154, 8.322, 23.836], [7.408, 7.176, 23.414], [7.408, 0.67, 21.825], [3.908, 0.67, 21.823], [2.159, 4.509, 22.313], [5.659, 8.324, 23.842], [9.159, 5.882, 23.783], [5.696, 2.137, 20.129], [2.208, 7.384, 19.971], [5.588, 0.62, 12.691], [2.18, 8.786, 18.44], [4.182, 1.368, 16.55], [7.277, 0.81, 19.627], [5.844, 7.3, 20.089], [7.412, 3.397, 22.018], [3.909, 5.922, 21.828], [0.412, 5.913, 21.83], [0.486, 7.671, 18.232], [0.41, 3.387, 22.02], [3.908, 7.172, 23.414], [5.656, 0.632, 23.78], [2.158, 9.757, 22.304], [7.54, 10.038, 18.022], [0.409, 8.637, 22.011], [2.162, 5.88, 23.784], [5.66, 4.513, 22.308], [7.398, 4.418, 18.212], [4.082, 0.867, 19.76], [7.319, 7.276, 17.958], [5.658, 9.761, 22.31], [9.162, 4.511, 22.312], [7.437, 6.057, 19.673], [5.621, 10.035, 20.078], [9.193, 4.767, 20.156], [2.141, 3.984, 18.26], [0.282, 4.91, 18.11], [2.157, 3.069, 23.841], [3.619, 2.48, 18.567], [3.909, 3.395, 22.024], [6.181, 1.703, 17.785], [2.145, 10.313, 20.062], [4.085, 6.416, 19.834], [2.956, 0.2, 15.365], [9.158, 0.63, 23.778], [3.91, 8.644, 22.025], [0.408, 0.663, 21.826], [5.704, 4.784, 20.214], [8.931, 2.022, 19.6], [7.408, 5.923, 21.83], [4.063, 7.82, 18.282], [9.098, 8.588, 18.066], [9.159, 3.072, 23.838], [5.657, 5.882, 23.782], [2.405, 8.273, 16.429], [7.409, 1.926, 23.407], [0.351, 6.25, 19.716], [7.408, 8.644, 22.023], [2.157, 0.628, 23.776], [3.908, 1.922, 23.409], [9.282, 3.504, 18.273], [2.085, 4.754, 20.105], [9.085, 7.29, 19.782], [5.447, 9.364, 14.802], [4.75, 3.551, 16.355], [6.957, 3.83, 10.846], [2.035, 0.367, 12.896], [8.92, 9.099, 11.07], [5.316, 6.864, 15.374], [5.902, 8.626, 18.593], [3.771, 10.442, 17.964], [4.051, 4.718, 12.411], [8.793, 5.411, 13.029], [0.934, 9.544, 14.473], [0.587, 1.176, 16.268], [9.202, 8.826, 13.994], [6.1, 4.516, 14.556], [2.495, 5.139, 16.487], [3.739, 6.734, 16.628], [8.922, 8.285, 16.144], [2.174, 1.898, 10.335], [7.524, 1.002, 16.394], [5.716, 1.333, 15.248], [0.802, 2.394, 18.552], [8.014, 5.51, 14.809], [7.481, 6.899, 16.011], [0.36, 10.177, 18.005]]}, "structure_after_r2SCAN": {"cell_angstrom": [10.5, 10.5, 29.0], "elements": "O O O O O O Si O O O O Si O Si O O O O O O Si Si O O O Si O O Si Si O O Si O O O Si Si O O O Si O Si O Si O O O O O Si Si Si O O Si Si O Si O Si O Si O O O Si O O O Si O Hf Hf O O Hf O Hf Hf O O Hf O O Hf O O O O O Hf Hf Hf O O O O O O Hf O Hf O O O Hf O Hf O Hf Hf Hf O O Hf O O O O O O Hf O O O O O O O O Hf O O O Hf Hf O O Hf Hf O O O O Ca Ca O O Mg O Mg Mg O Ca Ca Ca O Mg O Ca Mg O O O Mg O", "tags": "011100101001001010101011100101000010110010110100011001110010010011011101122211221122222221111111222122221222111221111121211112221121122121222111111111111111111111111111", "positions_angstrom": [[5.513, 0.102, 5.471], [8.594, 1.219, 11.346], [9.54, 6.88, 12.352], [6.124, 7.45, 10.433], [1.048, 9.253, 6.235], [4.401, 6.578, 8.359], [4.255, 3.616, 9.538], [0.268, 1.223, 5.43], [5.731, 3.154, 12.632], [9.171, 1.807, 7.416], [7.974, 6.078, 5.302], [4.89, 1.909, 12.001], [6.774, 4.021, 6.28], [9.333, 6.546, 8.044], [7.496, -0.142, 14.44], [2.059, 8.61, 8.548], [9.569, 0.207, 9.232], [5.366, 3.629, 8.362], [9.37, 6.695, 9.653], [2.837, 3.448, 8.922], [4.965, 7.754, 9.34], [8.251, 4.642, 6.08], [2.967, 7.852, 14.158], [6.961, 5.536, 11.929], [4.846, 2.193, 10.363], [6.03, 10.327, 8.485], [4.247, 4.987, 6.317], [6.87, 0.002, 9.882], [10.263, 1.562, 8.569], [2.181, 8.761, 10.143], [8.074, 7.434, 7.489], [4.642, 2.486, 6.063], [9.298, 1.867, 5.796], [9.106, 3.44, 5.358], [3.649, 4.31, 14.169], [2.879, 0.58, 5.97], [5.983, 0.023, 13.908], [1.942, 8.862, 14.959], [4.71, 0.629, 7.944], [7.489, 8.835, 5.375], [2.224, 2.369, 15.867], [4.408, 0.924, 6.354], [0.956, 7.87, 10.789], [3.146, 3.736, 15.523], [7.22, 0.104, 7.432], [4.716, 7.724, 13.979], [5.75, 8.758, 8.248], [9.016, 5.047, 7.47], [2.831, 7.26, 6.414], [3.363, 1.855, 12.429], [2.057, 10.213, 10.778], [1.318, 0.357, 6.35], [1.547, 7.996, 7.141], [9.763, 2.397, 11.417], [8.98, 3.727, 11.788], [0.54, 1.951, 12.231], [7.268, 7.373, 6.056], [4.265, 6.544, 6.737], [6.715, 7.847, 13.21], [5.257, 3.793, 6.749], [1.049, 0.831, 7.887], [6.223, 6.934, 11.969], [5.643, 7.14, 6.095], [7.098, 10.354, 5.82], [4.619, 4.734, 10.608], [3.752, 8.286, 10.295], [0.276, 7.023, 7.424], [8.453, 10.424, 10.352], [4.657, 6.762, 12.608], [10.406, 2.583, 9.801], [8.124, 0.929, 5.158], [9.855, 7.586, 10.954], [3.604, 4.496, 18.358], [-0.021, 1.499, 23.225], [-0.021, 6.754, 23.223], [5.232, 2.652, 23.646], [8.632, 1.892, 16.512], [5.129, 3.108, 18.466], [8.733, 7.903, 23.648], [8.73, 9.339, 22.119], [-0.26, 0.38, 19.488], [8.692, 9.622, 19.96], [1.724, 7.901, 23.649], [6.979, 6.755, 23.228], [6.978, 0.25, 21.638], [3.478, 0.249, 21.636], [1.729, 4.088, 22.126], [5.23, 7.903, 23.655], [8.73, 5.461, 23.596], [5.264, 1.687, 19.989], [1.793, 6.943, 19.827], [5.744, 0.564, 12.398], [1.738, 8.358, 18.312], [3.854, 0.997, 16.416], [6.855, 0.354, 19.466], [5.411, 6.888, 19.835], [6.982, 2.976, 21.831], [3.479, 5.501, 21.641], [-0.018, 5.492, 21.643], [0.052, 7.256, 18.114], [-0.019, 2.966, 21.834], [3.478, 6.752, 23.227], [5.226, 0.212, 23.593], [1.728, 9.336, 22.118], [7.134, 9.6, 17.844], [-0.021, 8.216, 21.825], [1.732, 5.459, 23.597], [5.231, 4.092, 22.122], [6.974, 3.975, 18.01], [3.672, 0.406, 19.565], [6.952, 6.847, 17.747], [5.229, 9.34, 22.124], [8.733, 4.09, 22.125], [7.017, 5.651, 19.464], [5.21, 9.578, 19.892], [8.784, 4.324, 19.949], [1.74, 3.576, 18.048], [-0.11, 4.508, 17.876], [1.727, 2.648, 23.654], [3.188, 1.976, 18.344], [3.48, 2.974, 21.837], [5.769, 1.219, 17.648], [1.725, 9.901, 19.858], [3.653, 5.996, 19.636], [2.608, -0.144, 15.253], [8.728, 0.209, 23.592], [3.48, 8.223, 21.838], [-0.022, 0.242, 21.64], [5.351, 4.374, 20.06], [8.496, 1.588, 19.351], [6.978, 5.502, 21.644], [3.568, 7.318, 18.016], [8.679, 8.141, 17.888], [8.73, 2.651, 23.651], [5.227, 5.461, 23.596], [1.754, 8.025, 16.311], [6.98, 1.506, 23.221], [-0.068, 5.802, 19.545], [6.978, 8.223, 21.837], [1.728, 0.207, 23.59], [3.478, 1.502, 23.222], [8.877, 3.12, 18.084], [1.562, 4.277, 19.928], [8.658, 6.855, 19.645], [4.931, 9.318, 14.154], [4.511, 3.167, 16.335], [6.921, 3.786, 10.682], [1.848, 0.344, 12.913], [8.93, 9.009, 11.045], [5.072, 6.913, 15.347], [5.433, 8.178, 18.31], [3.478, 9.967, 17.765], [4.438, 4.753, 12.508], [8.584, 5.255, 12.979], [0.571, 9.363, 14.255], [0.19, 0.861, 16.102], [8.861, 8.588, 13.824], [6.357, 3.379, 14.83], [2.271, 4.845, 16.335], [3.229, 6.622, 16.129], [8.562, 7.936, 15.963], [2.194, 1.896, 10.368], [7.187, 0.5, 16.335], [5.413, 1.088, 15.052], [0.371, 1.971, 18.291], [7.713, 5.069, 14.716], [7.082, 6.588, 15.712], [-0.102, 9.793, 17.82]]}, "run_times": ["melt and quench of 2 cells with the learned potential PET-MAD, 64 runs (168 atoms): 3,122 to 6,261 s each on 4 vCPUs (AMD EPYC, Intel Xeon).", "r²SCAN relaxation, 127 runs (168 atoms): 114 to 1,164 s each on 16 vCPUs (AMD EPYC, Intel Xeon).", "HSE06 single point, 4 runs (168 atoms): 612 to 856 s each on 16 vCPUs (AMD EPYC, Intel Xeon)."]}